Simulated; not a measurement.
{"formula": "CsFe2Cl6", "space_group": "C2", "property": "orbital make-up of the electronic states", "method": {"name": "r²SCAN+U+rVV10 (U = 2.5 eV on Fe), with Löwdin's projections of the states", "program": "our DFT code", "known_error": "In our tests on eleven compounds of Cr to Ni, VASP's U, which acts on other orbitals than our DFT code's, gave the d states 1 to 9 points more of the valence edge, in one made the lowest empty state another band's, and moved the d states' centre up by up to 0.4 eV and the anion's p down by up to 0.6 in the five where those were compared, while another choice of orbitals often changes a share by 10 to 60% of itself."}, "notes": ["Our DFT code projects the states on free atoms' orbitals, made orthogonal by Löwdin's method, and our own script averages over energy, so counts and shares are approximate.", "A shell's centre is the mean energy of the middle 80% of its filled states, over all its element's atoms, and its marks are the means around their 10% and 90% points. Its count includes its share of the bonds, so a formally empty shell has one too.", "Energies are from the valence-band top, and states are counted down to −12 eV, or −17 for Cs 5p and Cl 3p. A shell may have gaps between its marks, so its centre is a mean and needn't be a level. Weight in a distant band can pull a mark far out, and the centre too.", "The U lowers the filled states of the shell that it acts on and raises the empty ones, so these figures depend on its size.", "The shares of the highest filled and the lowest empty state are means over any states that are degenerate with them. Those within 0.3 eV can differ, since a flatter band nearby can outweigh that state.", "The rest of the states lies in shells that aren't named, such as most elements' outer s, or in no orbital, as between the atoms. Most metals' empty p shells aren't projected on, so their neighbours' counts and shares take in part of that weight.", "The empty d shell of Cs isn't projected on, so the other atoms' shares take in part of that weight.", "These states are calculated without spin–orbit coupling, which would split Cs 5p.", "The remaining notes are on the crystal's structure and ground state.", "In our tests on five chlorides and bromides, the gap in r²SCAN with a U was up to 1.5 eV too narrow.", "r²SCAN+U+rVV10 can choose the wrong magnetic order, or give one to a crystal that really has none.", "With a U, an order of the d orbitals can distort a crystal far more than it really does."], "caution": "The crystal's structure or ground state is in some doubt; see the notes after the results.", "values": {"filled_shells": {"Cs 5p": {"electrons_per_atom": 6.0, "centre_eV": -7.04, "lower_mark_eV": -7.2, "upper_mark_eV": -6.8}, "Fe 3d": {"electrons_per_atom": 6.0, "centre_eV": -4.88, "lower_mark_eV": -7.3, "upper_mark_eV": -1.1}, "Cl 3p": {"electrons_per_atom": 5.6, "centre_eV": -2.61, "lower_mark_eV": -4.6, "upper_mark_eV": -1.3}}, "shares_within_0.3_eV_of_the_valence_band_top_percent": {"Fe 3d": 81, "Cl 3p": 17, "the rest": 2}, "shares_within_0.3_eV_of_the_conduction_band_bottom_percent": {"Fe 3d": 79, "Cl 3p": 18, "the rest": 3}, "shares_of_the_highest_filled_state_percent": {"Fe 3d": 80, "Cl 3p": 18, "the rest": 2}, "shares_of_the_lowest_empty_state_percent": {"Fe 3d": 86, "Cl 3p": 11, "the rest": 3}}, "structure": {"cell": {"a": 12.925, "b": 14.975, "c": 6.102, "beta": 99.41}, "sites": [["Cs", "2a", 0, 0, 0], ["Cs", "2b", 0, 0.2713, 0.5], ["Fe", "4c", 0.1861, 0.7081, 0.9089], ["Fe", "4c", 0.1926, 0.5539, 0.3946], ["Cl", "4c", 0.1052, 0.4389, 0.2337], ["Cl", "4c", 0.1184, 0.8266, 0.7382], ["Cl", "4c", 0.1277, 0.5808, 0.7402], ["Cl", "4c", 0.1318, 0.0614, 0.5373], ["Cl", "4c", 0.1346, 0.6996, 0.2424], ["Cl", "4c", 0.1412, 0.2097, 0.0436]], "relaxed_in": "r²SCAN+U+rVV10 (U = 2.5 eV on Fe)", "starting_structure": "a calculated one from the Alexandria database"}, "ground_state": {"method": "r²SCAN+U+rVV10", "program": "our DFT code", "energy_above_hull_meV_per_atom": 105, "magnetic_order": "antiferromagnetic"}, "notes_on_the_results": {"notes": ["The highest energy at which Cs 5p holds most of the states is −6.86 eV, and the next band begins 1.55 eV above that.", "The remaining notes are on the crystal's structure and ground state.", "The crystal's relaxation began in space group C2/c with 18 atoms in the primitive cell, and didn't keep that symmetry.", "The electrons with a U may settle in several states, and this is the lowest that a search found in this cell."]}, "run_times": {"this_property": ["Our DFT code, r²SCAN+U+rVV10 single point with density of states (36 atoms, 36 k-points, 180-point k-mesh for the density of states, spin-polarised): 12 min on 16 vCPUs (AMD EPYC)."]}}